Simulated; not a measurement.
{"formula": "Ag2CdSnSe3S", "space_group": "Cm", "property": "point defect", "of": {"defect": "Cd vacancy"}, "method": {"name": "DD-RSH-CAM supercell at one k-point, with the atoms held where r²SCAN+rVV10 left them after a search in PBEsol, and corrected for its size", "program": "VASP 6.6.1, with our DFT code for the band gap and the permittivities, our DFT code for the step to the valence-band top, and pydefect 0.10.1 for the correction", "known_error": "This sort of defect wasn't checked systematically, but donors' levels deeper than 0.1 eV were 0.4 eV from measured ones on average, and anion vacancies' 0.2 eV. Any check of this hybrid's levels against measurement, here or in the notes, used r²SCAN's step from the supercell's highest filled level to the valence-band top. None was repeated with the hybrid's own step, which is used here. That step is calculated in our DFT code, and is taken to be the same in VASP."}, "notes": ["Those differ slightly, which adds to the error of any difference between the runs, and can by itself fail a check.", "Only the nearest neighbours are listed, so longer bonds may be left out.", "The remaining notes are on the crystal's structure and ground state.", "r²SCAN+rVV10 puts Cu's and Ag's filled d levels too high, so such a compound's gap is typically 0.6 to 1.1 eV too narrow, and can close."], "caution": "Some of these results are doubtful; see the notes after them.", "structure": {"cell": {"a": 8.29, "b": 8.4, "c": 7.368, "beta": 123.9}, "sites": [["Ag", "4b", 0, 0.2329, 0], ["Cd", "2a", 0.4971, 0, 0.4806], ["Sn", "2a", 1.0028, 0, 0.4867], ["Se", "2a", 0.6324, 0, 0.2278], ["Se", "4b", 0.1202, 0.2434, 0.7351], ["S", "2a", 0.1245, 0, 0.253]], "relaxed_in": "r²SCAN+rVV10", "starting_structure": "a calculated one from the Open Quantum Materials Database"}, "values": {"host_band_gap_eV": 1.11, "stable_charges": [0, -2], "transition_levels": [{"charges": "0/-2", "above_valence_band_eV": null, "below_conduction_band_eV": null}]}, "ground_state": {"method": "r²SCAN+rVV10", "program": "our DFT code", "energy_above_hull_meV_per_atom": 18, "magnetic_order": "none"}, "notes_on_the_results": {"notes": ["Charges from +2 to −2 were calculated, in a supercell of 48 atoms whose images lie 11.2 Å apart. There, at one mean-value k-point, away from Γ, VASP relaxed 22 defect structures with PBEsol, and then, with r²SCAN+rVV10, the best at each charge that the defect held. A relaxation stops, often at its first step in the second functional, once it is predicted to gain under 4 meV more in the first or 8 meV in the second, and that gain is counted. One that runs out of steps may have up to 50 meV left. The size correction (after Kumagai and Oba) uses a static permittivity of 9.9 to 11.5 by axis, from our DFT code's perturbation theory with r²SCAN. That functional gives this crystal a direct gap of only 0.28 eV, so the permittivity is a rough one, from a coarse k-mesh that avoids the points of high symmetry.", "VASP then ran DD-RSH-CAM on two of the defect's structures and on the perfect cell, with the atoms held. Those are the states that were stable in r²SCAN or might become so, and the hybrid hasn't tested any other charge. The valence-band top is the perfect cell's highest level, moved by DD-RSH-CAM's own step from its k-point to the true top, and the gap of 1.1 eV is DD-RSH-CAM's by our DFT code. These values leave out spin–orbit coupling, which narrows the ground state's gap by 0.03 eV. The step from the perfect cell's highest filled level to the valence-band top is 0.23 eV, by two DD-RSH-CAM runs in our DFT code on r²SCAN+rVV10's structures: the perfect supercell at its one k-point, and the crystal's own cell on a k-mesh. Having only one k-point shifts that level, usually downwards through the exact exchange, and counting the step from it cancels that error. DD-RSH-CAM's share of exact exchange falls from 100% at short range to 11% at long range, which is the inverse of the crystal's electronic permittivity, and is half way between at 0.4 Å.", "As the Fermi level rises through the gap, the defect's charge goes from 0 to −2. No positive state was found to be stable in the gap.", "At a charge of −2, its nearest S (at first 2.56 Å away) moves about 0.15 Å inwards, and its 3 nearest Se (at first 2.66 Å away) move about 0.3 Å inwards. At a charge of 0, one Se atom nearby moves 1.0 Å towards the site, and then has 1 Se at 2.39 Å, 1 Sn at 2.69 Å and 1 Ag at 2.71 Å, while one other Se atom moves 0.9 Å towards the site.", "At a charge of +2 at least one starting structure didn't settle, or rearranged the whole cell, and is left out. At a charge of 0 or above, the vacancy's holes can bond the anions around it in many ways. So further starting structures brought those anions together, or moved one towards the empty site. The most promising new structures, if any, were also relaxed in r²SCAN+rVV10, and count where it finds them clearly lower. A still lower one isn't ruled out.", "Separate calculations, on this crystal or similar ones, suggest that, at a charge of −2, the vacancy may have a lower structure than this search found, in which an atom of another element has left its own site for the empty one. So the values that this is estimated to change most aren't given, and others may be off by some tenths of an eV. The other values and notes are for the structures that were found, which may persist behind a barrier that wasn't calculated."]}, "run_times": {"this_property": ["Our DFT code, r²SCAN DFPT permittivity and Born charges with their ground state (8 atoms, 180 k-points, further k-points of its own for the field's response): 6.3 min on 4 vCPUs (Intel Xeon 6975P-C).", "Our DFT code, RPA@r²SCAN dielectric matrix at one q-point with its ground state (8 atoms, 4 k-points, 888 empty bands, 150 eV screening cutoff): 22 s on 16 vCPUs (AMD EPYC).", "Our DFT code, DD-RSH-CAM single point (8 atoms, 75 k-points): 92 s on 16 vCPUs (AMD EPYC).", "Our DFT code, DD-RSH-CAM's screened stand-in single point with band energies (8 atoms, 75 k-points, bands at 1 k-point): 2.8 min on 16 vCPUs (AMD EPYC).", "Our DFT code, r²SCAN single point, 2 runs (8 atoms): 12 s (45 k-points) and 30 s (180 k-points) on 4 vCPUs (AMD EPYC).", "Our DFT code, r²SCAN single point with band energies (8 atoms, 120 k-points, bands at 172 k-points): 19 s on 16 vCPUs (AMD EPYC).", "Our DFT code, r²SCAN single point with band energies, 2 runs (8 atoms): 17 s (100 k-points, bands at 4 k-points) and 21 s (120 k-points, bands at 5 k-points) on 4 vCPUs (AMD EPYC).", "Our DFT code, HSE06 single point with band energies, 2 runs (8 atoms, 75 k-points): 1.8 min (bands at 1 k-point) and 2.6 min (bands at 5 k-points) on 16 vCPUs.", "Our DFT code, HSE06 single point (8 atoms, 75 k-points): 2.3 min on 16 vCPUs (Intel Xeon).", "Our DFT code, r²SCAN DFPT permittivity and Born charges with their ground state (8 atoms, 45 k-points): 2.2 min on 16 vCPUs (AMD EPYC).", "Our DFT code, r²SCAN DFPT Γ-point phonons with their ground state (8 atoms, 45 k-points): 7.6 min on 16 vCPUs (AMD EPYC).", "pydefect, finite-size charge corrections, 15 runs: 2 to 3 s each on 4 vCPUs, summing to 31 s.", "Our DFT code, DD-RSH-CAM single point of the perfect supercell for the step to the valence-band top (48 atoms, 1 k-point): 16 s on 16 vCPUs (Intel Xeon).", "Our DFT code, DD-RSH-CAM single point with band edges for the step to the valence-band top (8 atoms, 100 k-points): 20 s on 16 vCPUs (Intel Xeon).", "Its runs, timed or not, include those on the perfect crystal, and the semilocal search for the defect's structures."]}}